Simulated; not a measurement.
{"material": "A free film of antipolar orthorhombic (Pbca) ZrO2 with (211) faces, 5 layers of cations thick, at its crystal's own lattice, with 8 × (H2O taken up) on each face of the cell", "series": ["A free film of antipolar orthorhombic (Pbca) ZrO2 with (211) faces, 5 layers of cations thick, at its crystal's own lattice, with both faces ended alike. What changes is the ending.", "A free film of a compound in the phase antipolar orthorhombic (Pbca) with (211) faces, 5 layers of cations thick, at its crystal's own lattice, with 8 × (H2O taken up) on each face of the cell. What changes is the compound.", "A free film of antipolar orthorhombic (Pbca) ZrO2 with (211) faces, 5 layers of cations thick, at its crystal's own lattice, with n × (H2O taken up) on each face of the cell. What changes is the number n."], "method": "Plane-wave PAW DFT in VASP 6.6.1, with static nuclei and a 600 eV cutoff, on a neutral periodic film of Zr40O96H32 with 14 Å of vacuum and a dipole correction. It was cut from the crystal's r²SCAN+rVV10 structure (indexed on a cell of 10.068, 5.263 and 5.085 Å at 90.0°, 90.0° and 90.0°), with a face of 7.318 × 12.447 Å at 88.8°. Energies are on a 1×1 k-mesh that is shifted off Γ. There is no vibrational energy, substrate or electrode. The learned potential PET-MAD, with an electrostatic term of ours, relaxed 540 arrangements of a face on 1 cut of the crystal, with the inside held, and then 48 whole films. It also relaxed 13 starts made from the forms that like films take at another thickness or strain, in a smaller cell or in a like compound. With steps from PET-MAD, r²SCAN+rVV10 relaxed 6 structures, and this is the lowest that keeps the phase. The others ended +0.05, +0.11, +0.24, +0.28 and +0.38 eV from it. No larger cell was searched, and no other phase unless this film or a like one fell into it. Every atom was free, with no symmetry. The other functionals' values are single points on that structure and on its crystal's. By our own marks, a film keeps its phase if at most a twentieth of its middle layers' bonds break, as few are new, and as vectors they lie within 0.35 Å of the crystal's on average. A bond that moves by over 1.2 Å counts as broken.", "known_errors": ["r²SCAN+rVV10's adsorption energies of water, with no vibrations, against 10 heats measured on oxides' powders: 39% off on average (our mark is 25%), and 10 are too large in size; the changes between them are 59% off (mark 50%), and 26 of 33 go the right way. This missed our marks.", "r²SCAN+rVV10's adsorption energies of water and ammonia, with no vibrations, against 6 from thermal desorption off single faces of TiO2 and MgO: 24% off on average (our mark is 25%), and 5 are too large in size; the changes between them are 40% off (mark 50%), and 6 of 6 go the right way. This met our marks.", "r²SCAN+rVV10's surface energies with water, against 7 measured on powders: 62% off on average (our mark is 25%), and 0 are too large in size; the changes between them are 92% off (mark 50%), and 13 of 17 go the right way. This missed our marks.", "The crystals' ionisation energies in HSE06, one-shot or self-consistent, against 9 from photoemission on oxides and GaN: 7% off on average (our mark is 10%), and 3 are too large in size; the changes between them are 71% off (mark 50%), and 24 of 27 go the right way. This missed our marks.", "A search with twice the effort, from another seed, found a lower form, by over 0.02 J/m², in 3 of 34 films with an ending or moved ions that keep their phase. The largest gain was 0.09 J/m², or 8% of their mean surface energy.", "The records give the forms so found, but a film with no such start may have missed as much.", "With hydrogen on the faces, the levels depend on which of several nearly tied arrangements is lowest. In 33 of our first 94 watered films with several forms, those within 0.1 eV of each other differed by over 0.5 eV in the vacuum's step, and by up to 1.9 eV, or 30% of an ionisation energy.", "In PBEsol, Quantum ESPRESSO's energies for each area differ from VASP's by 1.1% on average, in 82 of our bare films.", "On average over the 319 of our bare ZrO2 films that had both, one-shot HSE06 differs from self-consistent HSE06 by 0.2% in the energy for each area, +0.05 eV (+0.6%) in the ionisation energy and +0.12 eV (+2.4%) in the gap."], "doubts": ["Some of these results are doubtful; see the notes after them."], "thickness_at_the_crystal's_density_nm": 1.48, "r²SCAN+rVV10_phase": "Of the 106 bonds that its middle has as cut, it has broken 0, and it has made 0 new. As vectors they lie 0.02 Å from the crystal's. The coordination there is 6.9. So it keeps its phase.", "energies": {"about": "The film's energy over that of its crystal and the gases, for the area of its two faces, so it's their mean. The cell takes up 16 H2O, as free molecules at 0 K.", "surface_energy_J_per_m2": {"r²SCAN+rVV10": -0.277, "r²SCAN": -0.304, "PBEsol": -0.366, "LDA": -0.701}, "the_compound's_usual_phase": "monoclinic (P2₁/c)", "the_film's_energy_over_that_phase's_crystal_and_the_gases_meV_per_cation": {"r²SCAN+rVV10": -57.7, "r²SCAN": -46.7, "PBEsol": -63.0, "LDA": -172.9}, "its_own_crystal's_part_of_that_meV_per_cation": {"r²SCAN+rVV10": 21.0, "r²SCAN": 39.8, "PBEsol": 41.0, "LDA": 26.4}, "coverage": "8.78 × (H2O taken up) per nm²", "energy_of_the_change_from_the_bare_film_eV": {"for": "each (H2O taken up)", "r²SCAN+rVV10": -1.252, "r²SCAN": -1.1, "PBEsol": -1.108, "LDA": -1.518, "methods_agree_on_the_sign": "yes"}}, "r²SCAN+rVV10_stress": {"about": "The film's stress beyond its crystal's, as the mean of its two faces. It's positive where a face would shrink, and x is along the cell's first axis.", "surface_stress_N_per_m": {"xx": 0.77, "yy": -0.13, "xy": -0.17}}, "levels_eV": {"the_top's_vacuum_over_the_bottom's": {"r²SCAN+rVV10": 0.0, "r²SCAN": 0.0, "PBEsol": 0.0, "LDA": 0.0}}, "r²SCAN+rVV10_structure": {"about": "Coordinations are Hoppe's effective ones, with their weighted bond lengths. An anion's charge is Bader's, with its hydrogens'. A face's anions are those down to 1.2 Å under its outer layer of cations.", "space_group_within_0.05_A": "P-1", "its_cut_leaves_two_like_faces": true, "the_crystal": {"coordination": 6.8, "bond_A": 2.151, "bader_charge_e": 2.68, "anions": ["8 O on 3 cations at 2.12 Å, -1.34 e", "8 O on 4 cations at 2.19 Å, -1.35 e"]}, "layers_of_cations_from_the_top": {"coordination": [6.7, 6.8, 6.9, 6.8, 6.7], "bond_A": [2.15, 2.151, 2.151, 2.151, 2.15], "bader_charge_e": [2.68, 2.68, 2.68, 2.68, 2.68]}, "spacings_between_them_A": [2.952, 2.962, 2.962, 2.952], "their_changes_from_the_crystal's_percent": [-0.2, 0.1, 0.1, -0.2], "each_face's_anions_and_any_foreign_ones_inside": {"top": ["7 O on 3 cations at 2.13 Å, -1.31 e", "4 O on 4 cations at 2.18 Å, -1.34 e", "3 OH on 1 cation at 2.17 Å, -0.70 e", "4 OH on 2 cations at 2.22 Å, -0.70 e", "1 OH on 3 cations at 2.30 Å, -0.70 e", "1 OH2 on 0 cations, -0.01 e", "3 OH2 on 1 cation at 2.35 Å, -0.00 e"], "bottom": ["7 O on 3 cations at 2.13 Å, -1.31 e", "4 O on 4 cations at 2.18 Å, -1.34 e", "3 OH on 1 cation at 2.17 Å, -0.70 e", "4 OH on 2 cations at 2.22 Å, -0.70 e", "1 OH on 3 cations at 2.30 Å, -0.70 e", "1 OH2 on 0 cations, -0.01 e", "3 OH2 on 1 cation at 2.35 Å, -0.00 e"]}, "cell_A": [[7.318, 0.0, 0.0], [0.251, 12.445, 0.0], [0.0, 0.0, 34.7]], "fractional_positions": {"H": "0.1758 0.2530 0.7979; 0.0269 0.9148 0.7585; 0.1629 0.2018 0.7554; 0.3770 0.3249 0.7503; 0.0584 0.3678 0.7486; 0.5581 0.8627 0.7461; 0.2087 0.8582 0.7440; 0.2150 0.0510 0.7417; 0.2537 0.5822 0.7397; 0.4076 0.4449 0.7352; 0.9605 0.6756 0.7338; 0.9898 0.4842 0.7311; 0.7323 0.2572 0.7267; 0.4943 0.0233 0.7210; 0.6980 0.4687 0.7210; 0.9598 0.0386 0.7159; 0.2201 0.7242 0.2841; 0.6857 0.7397 0.2790; 0.4816 0.2942 0.2789; 0.4476 0.5055 0.2732; 0.1897 0.2787 0.2689; 0.2184 0.0872 0.2663; 0.7719 0.3179 0.2647; 0.9252 0.1804 0.2602; 0.9646 0.7118 0.2583; 0.9710 0.9047 0.2560; 0.6212 0.9000 0.2539; 0.1211 0.3951 0.2515; 0.8027 0.4379 0.2496; 0.0167 0.5611 0.2446; 0.1526 0.8479 0.2415; 0.0033 0.5099 0.2021", "O": "0.1876 0.2708 0.7712; 0.0740 0.8522 0.7453; 0.4702 0.3696 0.7380; 0.4539 0.8903 0.7321; 0.9708 0.4052 0.7314; 0.1325 0.1050 0.7312; 0.3206 0.5447 0.7198; 0.9589 0.6140 0.7170; 0.4975 0.0915 0.7064; 0.8676 0.9962 0.7013; 0.7453 0.2548 0.6991; 0.6721 0.4780 0.6940; 0.7392 0.7820 0.6896; 0.2249 0.7575 0.6895; 0.2312 0.2876 0.6868; 0.2365 0.9556 0.6751; 0.0080 0.4990 0.6572; 0.4945 0.6708 0.6554; 0.9758 0.1656 0.6530; 0.4804 0.1960 0.6454; 0.6169 0.9573 0.6442; 0.9832 0.7033 0.6435; 0.3755 0.4609 0.6424; 0.7362 0.3507 0.6333; 0.9794 0.9173 0.6218; 0.3621 0.8227 0.6133; 0.1084 0.3189 0.6125; 0.2365 0.0872 0.6110; 0.7233 0.5797 0.6100; 0.7308 0.1136 0.6032; 0.2272 0.6113 0.6027; 0.7281 0.7771 0.5913; 0.4748 0.3298 0.5784; 0.9793 0.4985 0.5689; 0.4702 0.9943 0.5669; 0.4793 0.5267 0.5613; 0.9659 0.0234 0.5596; 0.0977 0.7882 0.5575; 0.8504 0.2859 0.5561; 0.2222 0.1898 0.5487; 0.4684 0.7435 0.5359; 0.8421 0.6484 0.5280; 0.5940 0.1487 0.5277; 0.7249 0.9113 0.5259; 0.2116 0.4079 0.5249; 0.2227 0.9414 0.5189; 0.7125 0.4362 0.5167; 0.2137 0.6059 0.5077; 0.9663 0.1567 0.4923; 0.4674 0.3264 0.4832; 0.9575 0.8212 0.4811; 0.9683 0.3548 0.4750; 0.4553 0.8514 0.4741; 0.5860 0.6140 0.4723; 0.3378 0.1143 0.4720; 0.7117 0.0192 0.4641; 0.9579 0.5729 0.4513; 0.3296 0.4769 0.4438; 0.0824 0.9744 0.4425; 0.2143 0.7392 0.4404; 0.7006 0.2360 0.4386; 0.7099 0.7683 0.4331; 0.2007 0.2642 0.4311; 0.7052 0.4328 0.4215; 0.4520 0.9855 0.4087; 0.9529 0.1514 0.3973; 0.4494 0.6492 0.3967; 0.4566 0.1829 0.3900; 0.9436 0.6755 0.3890; 0.0716 0.4439 0.3875; 0.8179 0.9400 0.3867; 0.2006 0.8454 0.3782; 0.4440 0.4119 0.3667; 0.8046 0.3017 0.3576; 0.1968 0.0594 0.3565; 0.5630 0.8056 0.3557; 0.6996 0.5667 0.3545; 0.2043 0.5973 0.3470; 0.6854 0.0921 0.3446; 0.1720 0.2639 0.3428; 0.9433 0.8072 0.3249; 0.9488 0.4751 0.3132; 0.9549 0.0053 0.3104; 0.4407 0.9809 0.3104; 0.5076 0.2848 0.3060; 0.4348 0.5080 0.3009; 0.3123 0.7665 0.2986; 0.6825 0.6714 0.2936; 0.2203 0.1488 0.2831; 0.8588 0.2181 0.2802; 0.0473 0.6579 0.2688; 0.2090 0.3577 0.2686; 0.7257 0.8726 0.2680; 0.7095 0.3932 0.2619; 0.1057 0.9106 0.2547; 0.9919 0.4921 0.2288", "Zr": "0.0011 0.8538 0.6758; 0.4938 0.3475 0.6735; 0.4654 0.8379 0.6730; 0.2507 0.1183 0.6718; 0.7655 0.6240 0.6692; 0.9738 0.3434 0.6685; 0.2179 0.6062 0.6669; 0.7159 0.0994 0.6645; 0.4926 0.6805 0.5904; 0.9938 0.1784 0.5894; 0.2438 0.4426 0.5870; 0.7422 0.9400 0.5868; 0.9598 0.6671 0.5834; 0.4591 0.1671 0.5828; 0.2100 0.9292 0.5820; 0.7104 0.4268 0.5810; 0.9811 0.5059 0.5048; 0.4840 0.0055 0.5043; 0.2308 0.7694 0.5014; 0.7338 0.2678 0.5003; 0.4461 0.4948 0.4997; 0.9495 0.9932 0.4986; 0.6963 0.7573 0.4956; 0.1987 0.2568 0.4951; 0.4695 0.3358 0.4190; 0.9700 0.8334 0.4180; 0.7210 0.5954 0.4171; 0.2202 0.0955 0.4166; 0.4380 0.8226 0.4132; 0.9363 0.3200 0.4129; 0.1864 0.5846 0.4106; 0.6875 0.0821 0.4096; 0.4644 0.6635 0.3355; 0.9623 0.1567 0.3330; 0.2065 0.4195 0.3315; 0.4144 0.1389 0.3308; 0.9294 0.6446 0.3281; 0.7144 0.9252 0.3270; 0.6864 0.4152 0.3265; 0.1786 0.9089 0.3241"}}, "notes_on_the_results": {"doubts": ["Some of its molecules are on no cation, and can turn at little cost, so its levels and the vacuum's step are those of just one of many nearly tied arrangements."]}, "run_times": ["a crystal's r²SCAN+rVV10 relaxation in VASP, with steps from PET-MAD, 2 runs (12 to 24 atoms): 274 to 554 s each on 16 vCPUs (AMD EPYC).", "a search of the faces with the learned potential PET-MAD, 5 runs (120 to 168 atoms): 592 to 1,757 s each on 16 vCPUs (AMD EPYC, Intel Xeon).", "a film's r²SCAN+rVV10 relaxation in VASP, with steps from PET-MAD, 8 runs (120 to 168 atoms): 1,136 to 2,354 s each on 32 vCPUs (AMD EPYC, Intel Xeon).", "relaxations with the learned potential PET-MAD, 5 runs (120 to 168 atoms): 70 to 130 s each on 8 vCPUs (AMD EPYC, Intel Xeon).", "a film's single points in VASP, in r²SCAN+rVV10, r²SCAN, PBEsol and the LDA, with Bader's charges by critic2, 2 runs (120 to 168 atoms): 2,726 to 5,440 s each on 32 vCPUs (Intel Xeon).", "a crystal's single points in VASP, in r²SCAN+rVV10, r²SCAN, PBEsol and the LDA, with Bader's charges by critic2 (24 atoms): 391 s on 8 vCPUs (AMD EPYC).", "a crystal's single points in VASP, in r²SCAN+rVV10, r²SCAN, PBEsol and the LDA, with Bader's charges by critic2, 2 runs (12 to 24 atoms): 179 to 523 s each on 16 vCPUs (AMD EPYC).", "a film's one-shot HSE06 single point in VASP, after one in r²SCAN+rVV10 (120 atoms): 7,432 s on 32 vCPUs (AMD EPYC).", "a crystal's one-shot HSE06 single point in VASP, after one in r²SCAN+rVV10, 2 runs (24 atoms): 330 to 955 s each on 16 vCPUs (AMD EPYC).", "a molecule's r²SCAN+rVV10 relaxation in VASP, and its single points in the other functionals (3 atoms): 457 s on 16 vCPUs (AMD EPYC).", "a crystal's one-shot HSE06 single point in VASP, after one in r²SCAN+rVV10 (12 atoms): 197 s on 8 vCPUs (AMD EPYC)."]}